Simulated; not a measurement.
{"subject": "A step of wet etching: the Si–O bond of Si(OH)₂F–OSiH₃, attacked in water by HF with HCl, with 3 further water molecules", "context": "The cluster is a free molecule that stands for one site of SiO₂, with no lattice to hold it. The etchant is met in HF–HCl cleans. Clusters and etchants are crossed systematically, so this needn't be a workable etch, and one step's rate isn't a film's etch rate.", "cluster_smiles": "O[Si:1](O)(F)[O:2][SiH3]", "etchant_smiles": "[FH:3].Cl", "numbered_atoms": "1 is the centre, 2 leaves it, and 3 or an atom like it attacks. Protons on N, O, S and halogens are free to move, so the names are of the starting forms.", "total_charge": 0, "method": {"search": "A learned potential (OrbMol-v2), with a correction for the solvent that we fitted to DFT, searched at random for the complexes, intermediates and saddles, with protons passing directly or by way of the other molecules. It kept only paths on which the named etchant breaks the named bond, though a water may bind the centre too, and which leave the cluster's other bonds whole. So an attack by another of the molecules, on another bond or on a capping group may be faster. Most of that search ran on a quicker network that we taught to copy the potential, which then refined the lowest. All structures are closed shells, so no path by way of radicals, or of the solid's own electrons and holes, was searched.", "structures_and_vibrations": "B3LYP-D4 in PySCF, in a C-PCM continuum of water with SMD's radii (but at least 2 Å for metals), then converged the lowest candidates, followed each saddle downhill to both its ends by relaxations in short steps, and gave the vibrations, by differences of its forces. Its basis is def2-SVP on H to F, and def2-TZVP on heavier atoms without the main groups' f functions, with diffuse functions on N, chalcogens and halogens. Every structure, vibration and energy here is from DFT or beyond. ", "energies": "Final energies are single points by PySCF, in the def2-TZVPD basis with density fitting, in SMD's continuum of water at 25 °C, with SMD18's radii for Br and I and at least 2 Å for each metal. Elements past Kr have def2's scalar-relativistic core potentials, and there is no other relativity, no spin–orbit coupling and no counterpoise correction. The second continuum is C-PCM, with 1.2 times the van der Waals radii (1.32 Å for H, and at least 2.4 Å for metals) and no surface tensions. The values in a vacuum are on the same structures. There most ions with two or more negative charges don't bind their last electrons, which only the basis holds in. CCSD(T) is a composite estimate of its basis limit in a vacuum, with ωB97M-V's solvation energy added: Hartree–Fock in quadruple zeta, MP2's correlation extrapolated from triple and quadruple zeta (both by PySCF), and Psi4's DLPNO-CCSD(T) less its local MP2 in triple zeta, with its normal cut-offs, but for a tight one on pairs and looser ones on triples. The bases are jun-cc-pV(n+d)Z for H, B to F and Al to Cl, cc-pwCVnZ for the d block, and aug-cc-pwCVnZ less its highest diffuse shell for the heavier p block, with core potentials from Cu on. The d block's outer cores and the heavier p block's d shells are correlated, and other cores are frozen. On 14 small reactions of ours, the local approximation was 0.014 eV (0.6% of their mean size) from canonical CCSD(T) on average, and at most 0.04 eV (3%), and bound every complex a little too weakly. ωB97M-V was repeated in def2-QZVPPD, as a check of the basis. Psi4 repeated ωB97M-V as a second code, with PCMSolver's IEF-PCM on the same spheres, in the median of five tilings. It began from PySCF's orbitals in a small basis, and took from PySCF SMD's surface tensions and any core potentials' integrals.", "charges_and_bond_orders": "Charges, Wiberg's bond orders (both in intrinsic atomic orbitals) and frontier levels are ωB97M-V's in SMD. Atoms are numbered by their lines in that point's own structure, and angles are in degrees.", "free_energies": "A free energy adds to each method's energy the zero-point and thermal terms of a rigid rotor and harmonic oscillator, with Grimme's free-rotor entropy for soft modes, at 1 mol/L. Each state is the lowest arrangement that was found for it, with no symmetry number or entropy of conformers, so values are for one bond. Changes of conformer and of hydrogen bonds, the moves of protons away from an intermediate's centre or within the reactants' and products' complexes, and a metal's uptake of water are all taken to be fast.", "barriers_and_rates": "The barrier is the largest rise in free energy along the path, from the separate reactants, their complex, or any intermediate that is reached before that rise's top. B3LYP-D4, with estimated thermal terms, judges which minima off the path are so reached. But where such a minimum seemed deep enough to raise the barrier, and its way in lay within about 30 kJ/mol of that top, ωB97M-V at 25 °C settles it for all methods. Every method's barrier is along the path that is lowest by ωB97M-V, which needn't be its own lowest. Rates are Eyring's, with no tunnelling or recrossing. The continuum is that of pure water at 25 °C at every temperature, which is a rough stand-in for a hot or concentrated bath, and its own entropy is counted in the energy. Bringing molecules together costs a gas's entropy here, so a barrier from the separate reactants probably grows too fast with temperature, by roughly 15 kJ/mol in 100 K, and these rates give no reliable activation energy."}, "known_errors": "These calculations missed their check against measurements, in every method. On 31 measured rates of molecules in water, ωB97M-V's barriers are 13 kJ/mol (17%) off on average, which is over a hundredfold in rate. It orders 49 of 53 clearly different pairs of molecules' rates rightly, but its differences are about as far off as the measured ones are large. Against 19 etch rates of Si, Ge and their compounds, each taken as one site's barrier, it's 27 kJ/mol (30%) off, and orders only 16 of 21 clear pairs rightly, so it doesn't predict selectivities. Its 22 activation energies are 30 kJ/mol (51%) too low on average. No molecule tested an oxidation, fluoride's attack on Si, or any bond of Si or Ge but Si–O, and nothing tested HfO₂, ZrO₂, a low-k film or any III–V compound but AlN. For Si–O bonds, ωB97M-V's barriers are 13 kJ/mol (19%) too high on average for four methylsiloxanes with H₃O⁺ and OH⁻, but 30 (30%) too low against six etch rates of silica. In our own tests, three new searches in place of the one, with an earlier and less thorough way of following them up, moved 102 barriers by 4 kJ/mol (6%) on average, 13 of them by over 10, and by at most 26. Converging and vibrating the structures again in a triple-zeta basis on every atom moved 21 smaller cases' barriers by 1.2 kJ/mol (1.4%) on average, and by at most 4. The forces leave out the grid's response. Adding it, on a finer grid, moved 34 structures' free energies by 0.3 kJ/mol on average (0.4% of a typical barrier), and by at most 3.", "separate_reactants": {"about": "The zero of every level is the cluster alone at 1 mol/L, and the etchant together with its waters at 1 mol/L, each in the continuum. That leaves out the coming together of Cl⁻, H₃O⁺ and HF from a dilute bath, whose free energy is +45 kJ/mol by ωB97M-V at 1 mol/L, from three waters round each.", "cluster": {"centre": "Si2", "centre's_charge": 2.03, "centre's_neighbours": [{"atoms": "Si2–O5", "group": "O(Si), which leaves", "length_ang": 1.601, "bond_order": 0.75, "charge": -1.02, "hydrogen_bonds_accepted": 0}, {"atoms": "Si2–O1", "group": "OH", "length_ang": 1.622, "bond_order": 0.77, "charge": -0.91, "hydrogen_bonds_accepted": 0, "angle_from_the_leaving_atom": 113}, {"atoms": "Si2–O3", "group": "OH", "length_ang": 1.62, "bond_order": 0.77, "charge": -0.91, "hydrogen_bonds_accepted": 0, "angle_from_the_leaving_atom": 109}, {"atoms": "Si2–F4", "group": "F", "length_ang": 1.611, "bond_order": 0.62, "charge": -0.59, "hydrogen_bonds_accepted": 0, "angle_from_the_leaving_atom": 107}], "highest_filled_eV": -11.373, "lowest_empty_eV": 0.613, "imaginary_modes_counted_as_real_per_cm": ["38i"]}, "etchant_with_its_waters": {"molecules": "Cl⁻ + HF + H₃O⁺ + 2 H₂O", "highest_filled_eV": -9.801, "imaginary_modes_counted_as_real_per_cm": ["38i"]}}, "mechanism": "associative: the centre takes a new group, and the bond breaks afterwards", "lowest_path_found": [{"point": "the reactants' complex", "molecules": "Si₂H₅O₃F + HF + Cl⁻ + H₃O⁺ + 2 H₂O", "free_energy_at_25_C_kJ_per_mol": {"ωB97M-V": 15.0, "PBE0-D3(BJ)": 11.1, "r²SCAN-D4": 12.0, "LC-ωPBE-D3(BJ)": 16.1, "CCSD(T)": 15.4, "ωB97M-V in C-PCM": 18.7}, "energy_without_thermal_terms_by_ωB97M-V_kJ_per_mol": -51.1, "centre": "Si2", "centre's_charge": 2.02, "centre's_neighbours": [{"atoms": "Si2–O5", "group": "O(Si), which leaves", "length_ang": 1.602, "bond_order": 0.75, "charge": -1.02, "hydrogen_bonds_accepted": 0}, {"atoms": "Si2–O1", "group": "OH", "length_ang": 1.642, "bond_order": 0.71, "charge": -0.87, "hydrogen_bonds_accepted": 1, "angle_from_the_leaving_atom": 106}, {"atoms": "Si2–O3", "group": "OH", "length_ang": 1.609, "bond_order": 0.81, "charge": -0.92, "hydrogen_bonds_accepted": 0, "angle_from_the_leaving_atom": 114}, {"atoms": "Si2–F4", "group": "F", "length_ang": 1.605, "bond_order": 0.63, "charge": -0.58, "hydrogen_bonds_accepted": 0, "angle_from_the_leaving_atom": 109}]}, {"point": "saddle 1", "what": "Between the two ends of its descents, Si2–F7 forms and H20 moves from F7 to O10.", "unstable_mode_per_cm": "208i", "that_mode_mostly_changes": ["Si2–F7", "F7–H20", "O10–H20"], "free_energy_at_25_C_kJ_per_mol": {"ωB97M-V": 44.6, "PBE0-D3(BJ)": 48.9, "r²SCAN-D4": 42.1, "LC-ωPBE-D3(BJ)": 50.6, "CCSD(T)": 49.4, "ωB97M-V in C-PCM": 51.3}, "energy_without_thermal_terms_by_ωB97M-V_kJ_per_mol": -28.2, "centre": "Si2", "centre's_charge": 1.97, "centre's_neighbours": [{"atoms": "Si2–O5", "group": "O(Si), which leaves", "length_ang": 1.615, "bond_order": 0.75, "charge": -1.01, "hydrogen_bonds_accepted": 0}, {"atoms": "Si2–O1", "group": "OH", "length_ang": 1.647, "bond_order": 0.73, "charge": -0.88, "hydrogen_bonds_accepted": 1, "angle_from_the_leaving_atom": 119}, {"atoms": "Si2–O3", "group": "OH", "length_ang": 1.657, "bond_order": 0.7, "charge": -0.86, "hydrogen_bonds_accepted": 1, "angle_from_the_leaving_atom": 118}, {"atoms": "Si2–F4", "group": "F", "length_ang": 1.631, "bond_order": 0.58, "charge": -0.61, "hydrogen_bonds_accepted": 0, "angle_from_the_leaving_atom": 101}, {"atoms": "Si2–F7", "group": "F", "length_ang": 2.221, "bond_order": 0.19, "charge": -0.6, "hydrogen_bonds_accepted": 1, "angle_from_the_leaving_atom": 83}], "other_changing_bonds": [{"atoms": "F7–H20", "length_ang": 1.241, "bond_order": 0.32}, {"atoms": "O10–H20", "length_ang": 1.122, "bond_order": 0.5}]}, {"point": "intermediate 1", "what": "an adduct", "molecules": "Si₂H₅O₃F₂⁻ + Cl⁻ + 2 H₃O⁺ + H₂O", "free_energy_at_25_C_kJ_per_mol": {"ωB97M-V": 23.8, "PBE0-D3(BJ)": 27.4, "r²SCAN-D4": 19.7, "LC-ωPBE-D3(BJ)": 28.5, "CCSD(T)": 25.3, "ωB97M-V in C-PCM": 31.4}, "energy_without_thermal_terms_by_ωB97M-V_kJ_per_mol": -54.5, "centre": "Si2", "centre's_charge": 1.97, "centre's_neighbours": [{"atoms": "Si2–O5", "group": "O(Si), which leaves", "length_ang": 1.653, "bond_order": 0.7, "charge": -1.02, "hydrogen_bonds_accepted": 0}, {"atoms": "Si2–O1", "group": "OH", "length_ang": 1.688, "bond_order": 0.66, "charge": -0.85, "hydrogen_bonds_accepted": 1, "angle_from_the_leaving_atom": 120}, {"atoms": "Si2–O3", "group": "OH", "length_ang": 1.698, "bond_order": 0.63, "charge": -0.82, "hydrogen_bonds_accepted": 1, "angle_from_the_leaving_atom": 120}, {"atoms": "Si2–F4", "group": "F", "length_ang": 1.704, "bond_order": 0.48, "charge": -0.62, "hydrogen_bonds_accepted": 1, "angle_from_the_leaving_atom": 91}, {"atoms": "Si2–F7", "group": "F", "length_ang": 1.718, "bond_order": 0.49, "charge": -0.64, "hydrogen_bonds_accepted": 0, "angle_from_the_leaving_atom": 92}]}, {"point": "saddle 2", "what": "Between the two ends of its descents, H23 moves from O11 to O5.", "unstable_mode_per_cm": "496i", "that_mode_mostly_changes": ["O5–H23", "O11–H23"], "free_energy_at_25_C_kJ_per_mol": {"ωB97M-V": 32.0, "PBE0-D3(BJ)": 34.5, "r²SCAN-D4": 28.1, "LC-ωPBE-D3(BJ)": 34.7, "CCSD(T)": 34.6, "ωB97M-V in C-PCM": 34.1}, "energy_without_thermal_terms_by_ωB97M-V_kJ_per_mol": -42.3, "centre": "Si2", "centre's_charge": 1.97, "centre's_neighbours": [{"atoms": "Si2–O5", "group": "O(Si), which leaves", "length_ang": 1.812, "bond_order": 0.46, "charge": -0.92, "hydrogen_bonds_accepted": 1}, {"atoms": "Si2–O1", "group": "OH", "length_ang": 1.678, "bond_order": 0.67, "charge": -0.86, "hydrogen_bonds_accepted": 1, "angle_from_the_leaving_atom": 87}, {"atoms": "Si2–O3", "group": "OH", "length_ang": 1.67, "bond_order": 0.69, "charge": -0.88, "hydrogen_bonds_accepted": 1, "angle_from_the_leaving_atom": 87}, {"atoms": "Si2–F4", "group": "F", "length_ang": 1.633, "bond_order": 0.6, "charge": -0.59, "hydrogen_bonds_accepted": 0, "angle_from_the_leaving_atom": 89}, {"atoms": "Si2–F7", "group": "F", "length_ang": 1.691, "bond_order": 0.53, "charge": -0.64, "hydrogen_bonds_accepted": 0, "angle_from_the_leaving_atom": 180}], "other_changing_bonds": [{"atoms": "O5–H23", "length_ang": 1.217, "bond_order": 0.4}, {"atoms": "O11–H23", "length_ang": 1.2, "bond_order": 0.42}], "other_imaginary_modes_counted_as_real_per_cm": ["22i"]}, {"point": "intermediate 2", "what": "an adduct", "molecules": "Si₂H₆O₃F₂ + Cl⁻ + H₃O⁺ + 2 H₂O", "free_energy_at_25_C_kJ_per_mol": {"ωB97M-V": 31.8, "PBE0-D3(BJ)": 37.1, "r²SCAN-D4": 32.7, "LC-ωPBE-D3(BJ)": 36.5, "CCSD(T)": 33.3, "ωB97M-V in C-PCM": 33.1}, "energy_without_thermal_terms_by_ωB97M-V_kJ_per_mol": -48.1, "centre": "Si2", "centre's_charge": 1.99, "centre's_neighbours": [{"atoms": "Si2–O5", "group": "OH(Si), which leaves", "length_ang": 1.863, "bond_order": 0.41, "charge": -0.86, "hydrogen_bonds_accepted": 0}, {"atoms": "Si2–O1", "group": "OH", "length_ang": 1.669, "bond_order": 0.68, "charge": -0.86, "hydrogen_bonds_accepted": 1, "angle_from_the_leaving_atom": 86}, {"atoms": "Si2–O3", "group": "OH", "length_ang": 1.662, "bond_order": 0.7, "charge": -0.88, "hydrogen_bonds_accepted": 1, "angle_from_the_leaving_atom": 85}, {"atoms": "Si2–F4", "group": "F", "length_ang": 1.626, "bond_order": 0.61, "charge": -0.59, "hydrogen_bonds_accepted": 0, "angle_from_the_leaving_atom": 88}, {"atoms": "Si2–F7", "group": "F", "length_ang": 1.676, "bond_order": 0.55, "charge": -0.63, "hydrogen_bonds_accepted": 0, "angle_from_the_leaving_atom": 180}]}, {"point": "saddle 3", "what": "Between the two ends of its descents, Si2–O5 breaks.", "unstable_mode_per_cm": "151i", "that_mode_mostly_changes": ["Si2–O5"], "free_energy_at_25_C_kJ_per_mol": {"ωB97M-V": 29.8, "PBE0-D3(BJ)": 36.7, "r²SCAN-D4": 31.4, "LC-ωPBE-D3(BJ)": 39.0, "CCSD(T)": 29.7, "ωB97M-V in C-PCM": 28.6}, "energy_without_thermal_terms_by_ωB97M-V_kJ_per_mol": -46.0, "note": "By ωB97M-V, with the thermal terms, it lies under a neighbouring minimum, and so is no barrier from that side.", "centre": "Si2", "centre's_charge": 2.01, "centre's_neighbours": [{"atoms": "Si2–O5", "group": "OH(Si), which leaves", "length_ang": 2.221, "bond_order": 0.23, "charge": -0.86, "hydrogen_bonds_accepted": 0}, {"atoms": "Si2–O1", "group": "OH", "length_ang": 1.643, "bond_order": 0.73, "charge": -0.88, "hydrogen_bonds_accepted": 1, "angle_from_the_leaving_atom": 81}, {"atoms": "Si2–O3", "group": "OH", "length_ang": 1.627, "bond_order": 0.77, "charge": -0.89, "hydrogen_bonds_accepted": 1, "angle_from_the_leaving_atom": 85}, {"atoms": "Si2–F4", "group": "F", "length_ang": 1.609, "bond_order": 0.62, "charge": -0.57, "hydrogen_bonds_accepted": 0, "angle_from_the_leaving_atom": 81}, {"atoms": "Si2–F7", "group": "F", "length_ang": 1.636, "bond_order": 0.58, "charge": -0.61, "hydrogen_bonds_accepted": 0, "angle_from_the_leaving_atom": 177}]}, {"point": "the products' complex", "molecules": "SiH₂O₂F₂ + SiH₄O + Cl⁻ + H₃O⁺ + 2 H₂O", "free_energy_at_25_C_kJ_per_mol": {"ωB97M-V": 4.6, "PBE0-D3(BJ)": 4.8, "r²SCAN-D4": 4.0, "LC-ωPBE-D3(BJ)": 11.5, "CCSD(T)": 1.0, "ωB97M-V in C-PCM": 9.0}, "energy_without_thermal_terms_by_ωB97M-V_kJ_per_mol": -64.3, "centre": "Si2", "centre's_charge": 2.05, "centre's_neighbours": [{"atoms": "Si2–O5", "group": "OH(Si), which leaves", "length_ang": 4.0, "bond_order": 0, "charge": -0.87, "hydrogen_bonds_accepted": 1}, {"atoms": "Si2–O1", "group": "OH", "length_ang": 1.604, "bond_order": 0.82, "charge": -0.92, "hydrogen_bonds_accepted": 0}, {"atoms": "Si2–O3", "group": "OH", "length_ang": 1.603, "bond_order": 0.82, "charge": -0.93, "hydrogen_bonds_accepted": 0}, {"atoms": "Si2–F4", "group": "F", "length_ang": 1.612, "bond_order": 0.61, "charge": -0.57, "hydrogen_bonds_accepted": 1}, {"atoms": "Si2–F7", "group": "F", "length_ang": 1.596, "bond_order": 0.64, "charge": -0.58, "hydrogen_bonds_accepted": 0}]}], "barrier": {"at_25_C_kJ_per_mol": {"ωB97M-V": 44.6, "PBE0-D3(BJ)": 48.9, "r²SCAN-D4": 42.1, "LC-ωPBE-D3(BJ)": 50.6, "CCSD(T)": 49.4, "ωB97M-V in C-PCM": 51.3}, "range_over_the_methods_kJ_per_mol": 9.2, "that_range_as_percent_of_ωB97M-V's_barrier": 21, "by_ωB97M-V_it_runs": "from the separate reactants to saddle 1", "its_parts_by_ωB97M-V_kJ_per_mol": {"energy_in_a_vacuum": -56.7, "the_continuum": 28.4, "zero_point_energy": 16.2, "thermal_enthalpy": -2.6, "minus_T_times_entropy": 59.2}, "the_same_rise_by_the_structures'_B3LYP-D4_kJ_per_mol": 48.1, "the_same_rise_in_repeats_kJ_per_mol": {"ωB97M-V/def2-QZVPPD": 46.5, "ωB97M-V by Psi4": 46.3}}, "rates": [{"celsius": 25, "barrier_by_ωB97M-V_kJ_per_mol": 44.6, "log10_of_the_rate_per_second_with_1_mol_per_L_of_etchant_with_its_parts_together": {"ωB97M-V": 5.0, "PBE0-D3(BJ)": 4.2, "r²SCAN-D4": 5.4, "LC-ωPBE-D3(BJ)": 3.9, "CCSD(T)": 4.1, "ωB97M-V in C-PCM": 3.8}}, {"celsius": 80, "barrier_by_ωB97M-V_kJ_per_mol": 55.5, "log10_of_the_rate_per_second_with_1_mol_per_L_of_etchant_with_its_parts_together": {"ωB97M-V": 4.7, "PBE0-D3(BJ)": 4.0, "r²SCAN-D4": 5.0, "LC-ωPBE-D3(BJ)": 3.8, "CCSD(T)": 4.0, "ωB97M-V in C-PCM": 3.7}}], "net_reaction": {"about": "That bond's reaction with the neutral reagent, between separate molecules in the continuum with no explicit water, each at 1 mol/L but for water, which is pure. Against eight measured equilibria, ωB97M-V's net reactions are 28 kJ/mol (109%) too favourable for the four in which HF replaces a borate's OH, and 6 (47%) off on average for the rest. Against the NBS tables (Wagman et al., J. Phys. Chem. Ref. Data 11, Suppl. 2, 1982), ωB97M-V in SMD hydrates a lone HF 14 kJ/mol (43%) too weakly, and a water 4 kJ/mol (16%) too strongly, which by itself makes the side with HF too high.", "smiles": "F + O[Si](O)(F)O[SiH3] >> O[SiH3] + O[Si](O)(F)F", "free_energy_at_25_C_kJ_per_mol": {"ωB97M-V": -25.3, "PBE0-D3(BJ)": -23.9, "r²SCAN-D4": -28.9, "LC-ωPBE-D3(BJ)": -22.0, "CCSD(T)": -24.2, "ωB97M-V in C-PCM": -21.9}, "energy_without_thermal_terms_by_ωB97M-V_kJ_per_mol": -19.7}, "other_saddles_or_held_points": {"about": "These are the structures' own B3LYP-D4 energies, with no thermal terms, above the reactants' complex. None is on the paths above.", "list": [{"between": ["intermediate 1", "an adduct"], "is_a_saddle": true, "energy_kJ_per_mol": 43.4, "changing_bonds_ang": ["O–H 2.08"]}, {"between": ["the reactants' complex", "an adduct"], "is_a_saddle": true, "energy_kJ_per_mol": 49.3, "changing_bonds_ang": ["Si–F 2.17", "O–H 1.45", "F–H 1.17", "O–H 1.05", "O–H 1.18"]}, {"between": ["an adduct", "an adduct"], "is_a_saddle": true, "energy_kJ_per_mol": 55.1, "changing_bonds_ang": ["O–H 1.18", "O–H 1.23"]}, {"between": ["intermediate 2", "an adduct"], "is_a_saddle": true, "energy_kJ_per_mol": 55.1, "changing_bonds_ang": ["O–H 1.21", "O–H 1.20"]}, {"between": ["intermediate 2", "an adduct"], "is_a_saddle": true, "energy_kJ_per_mol": 61.3, "changing_bonds_ang": ["O–H 1.23", "O–H 1.09", "O–H 1.19", "O–H 1.38"]}]}, "starts_in_the_search": 10391, "series": ["Si–OSiH₃, with OH or F on the centre, in which what changes is the number of F groups on the centre", "Si(OH)₂F–OSiH₃ with each etchant"], "structures_ang": {"the separate cluster": ["O -0.941 -0.602 2.108", "Si -0.196 0.343 1.020", "O 1.367 0.497 1.417", "F -0.907 1.789 1.046", "O -0.298 -0.211 -0.478", "Si 0.208 -0.415 -2.037", "H -1.900 -0.738 2.070", "H 1.624 0.772 2.311", "H -0.472 0.583 -2.893", "H -0.159 -1.785 -2.459", "H 1.676 -0.231 -2.105"], "the reactants' complex": ["O 0.444 -1.554 -1.418", "Si -1.095 -0.992 -1.541", "O -2.106 -1.582 -0.438", "F -1.689 -1.486 -2.947", "O -0.984 0.606 -1.542", "Si -0.417 2.022 -2.186", "F 1.249 1.929 0.772", "Cl -1.467 -1.174 2.512", "O -0.893 1.756 1.789", "O 2.143 -0.421 0.273", "O 1.597 -1.658 2.386", "H 0.612 -2.511 -1.428", "H -1.912 -1.465 0.531", "H -1.059 2.229 -3.505", "H 1.052 1.941 -2.350", "H -0.785 3.117 -1.265", "H 0.289 1.849 1.215", "H 1.820 0.519 0.432", "H -1.098 0.808 2.017", "H -1.589 2.036 1.172", "H 1.949 -0.960 1.158", "H 1.550 -0.822 -0.429", "H 0.613 -1.578 2.474", "H 1.777 -2.610 2.318"], "saddle 1": ["O 0.567 -1.427 -0.688", "Si 1.115 -0.616 0.636", "O 0.995 1.037 0.635", "F 2.696 -0.678 0.245", "O 1.124 -1.370 2.065", "Si 0.138 -1.872 3.295", "F -1.057 -0.434 1.062", "Cl -1.869 2.891 -1.848", "O 1.149 -0.054 -3.064", "O -2.681 0.375 -0.452", "O 0.994 2.125 -1.788", "H -0.384 -1.613 -0.709", "H 0.157 1.381 0.985", "H -0.883 -2.822 2.799", "H 1.018 -2.563 4.267", "H -0.507 -0.716 3.957", "H -3.509 0.559 0.026", "H 2.037 -0.264 -3.395", "H 0.986 -0.682 -2.323", "H -1.907 0.013 0.275", "H 1.104 1.793 -0.844", "H -2.395 1.241 -0.899", "H 0.020 2.422 -1.852", "H 1.093 1.274 -2.388"], "intermediate 1": ["O 0.119 -1.066 -1.118", "Si -0.882 0.204 -0.631", "O -1.467 0.247 0.962", "F 0.497 1.032 -0.068", "O -1.234 1.434 -1.676", "Si -2.429 1.754 -2.766", "F -2.270 -0.689 -1.107", "Cl 1.214 -2.585 2.917", "O 3.084 0.528 0.585", "O -0.053 0.078 2.994", "O 2.187 -1.819 0.196", "H -0.353 -1.813 -1.518", "H 1.354 -1.565 -0.349", "H -2.119 3.072 -3.371", "H -3.754 1.825 -2.103", "H -2.468 0.727 -3.836", "H 0.405 -0.840 2.973", "H -2.322 -0.191 1.100", "H 3.729 0.851 -0.065", "H 2.226 0.929 0.331", "H -0.649 0.181 2.117", "H 0.648 0.756 2.973", "H 1.863 -2.131 1.105", "H 2.673 -0.920 0.355"], "saddle 2": ["O 0.390 1.304 -1.262", "Si 0.870 -0.275 -1.565", "O 1.822 -1.116 -0.481", "F 0.246 -1.039 -2.867", "O -0.562 -0.811 -0.593", "Si -0.753 -2.283 0.197", "F 2.198 0.228 -2.482", "Cl -2.627 1.740 2.106", "O 0.211 1.978 1.255", "O 1.691 0.087 2.083", "O -2.581 0.515 -0.645", "H 0.917 1.976 -1.721", "H 2.761 -1.176 -0.716", "H -0.219 -3.374 -0.646", "H -2.214 -2.438 0.379", "H -0.085 -2.264 1.514", "H 2.569 0.398 2.355", "H -2.659 0.958 0.257", "H -0.745 1.882 1.590", "H 0.211 1.780 0.260", "H 1.836 -0.417 1.250", "H 0.801 1.236 1.681", "H -1.562 -0.119 -0.651", "H -2.515 1.232 -1.299"], "intermediate 2": ["O 0.508 1.414 -1.265", "Si 0.964 -0.146 -1.647", "O 1.864 -1.063 -0.593", "F 0.264 -0.851 -2.935", "O -0.500 -0.693 -0.633", "Si -0.696 -2.175 0.176", "F 2.282 0.339 -2.563", "Cl -2.481 1.791 2.175", "O 0.330 2.011 1.285", "O 1.863 0.113 2.008", "O -2.544 0.724 -0.703", "H 1.024 2.107 -1.708", "H 2.796 -1.186 -0.830", "H -0.196 -3.257 -0.694", "H -2.155 -2.289 0.386", "H 0.015 -2.143 1.468", "H 1.938 -0.398 1.171", "H -3.345 0.198 -0.857", "H -0.629 1.912 1.626", "H 0.322 1.850 0.288", "H 1.465 -0.501 2.646", "H 0.916 1.249 1.677", "H -1.374 -0.089 -0.697", "H -2.631 1.085 0.220"], "saddle 3": ["O -1.332 -1.131 0.623", "Si 0.204 -1.565 1.010", "O 1.440 -1.326 -0.022", "F 0.527 -1.599 2.586", "O 0.341 0.617 1.400", "Si -0.303 1.441 2.713", "F 0.081 -3.183 0.800", "Cl 2.451 1.614 -0.491", "O 0.131 1.063 -2.363", "O -1.888 1.121 -0.847", "O 0.595 -1.426 -2.720", "H -1.926 -1.864 0.390", "H 1.862 -0.445 -0.147", "H -1.544 0.733 3.083", "H -0.582 2.833 2.294", "H 0.655 1.436 3.842", "H 1.014 1.091 0.833", "H -1.770 0.320 -0.281", "H 0.903 1.343 -1.785", "H -0.725 1.105 -1.763", "H 1.269 -1.617 -3.392", "H -2.721 0.985 -1.326", "H 0.301 0.068 -2.582", "H 1.019 -1.613 -1.856"], "the products' complex": ["O -1.860 -1.390 1.328", "Si -0.892 -2.125 0.281", "O -1.130 -1.858 -1.281", "F 0.646 -1.821 0.654", "O 0.376 1.584 1.076", "Si 1.153 1.075 2.462", "F -1.029 -3.696 0.525", "Cl -2.661 1.498 0.794", "O -1.535 0.692 -2.003", "O 2.312 -0.913 -1.576", "O 0.938 1.238 -1.409", "H -2.166 -0.453 1.182", "H -1.314 -0.944 -1.629", "H 2.462 0.542 2.027", "H 0.353 0.034 3.146", "H 1.355 2.221 3.381", "H -0.618 1.634 1.057", "H 3.267 -0.754 -1.503", "H -2.034 1.068 -1.236", "H -2.002 0.967 -2.809", "H 0.796 1.398 -0.411", "H 2.076 -1.430 -0.787", "H 0.010 1.051 -1.770", "H 1.501 0.381 -1.500"]}, "run_times": ["search by a learned potential (OrbMol-v2) plus a model of solvation (24 atoms): 703 s on 32 vCPUs (AMD EPYC).", "convergence of saddles, with the descents to their ends, by B3LYP-D4 in C-PCM water, in PySCF, 8 runs (24 atoms): 265 to 923 s each on 8 vCPUs (AMD EPYC, Intel Xeon).", "relaxation of the lowest candidates by B3LYP-D4 in C-PCM water, in PySCF, 4 runs (24 atoms): 356 to 404 s each on 8 vCPUs (AMD EPYC, Intel Xeon).", "vibrations by B3LYP-D4 in C-PCM water, in PySCF, 7 runs (24 atoms): 576 to 1,184 s each on 16 vCPUs (AMD EPYC, Intel Xeon).", "search by a learned potential (OrbMol-v2) plus a model of solvation, 2 runs (11 to 13 atoms): 97 to 255 s each on 16 vCPUs (AMD EPYC, Intel Xeon).", "relaxation of the lowest candidates by B3LYP-D4 in C-PCM water, in PySCF, 5 runs (2 to 13 atoms): 12 to 258 s each on 4 vCPUs (AMD EPYC).", "vibrations by B3LYP-D4 in C-PCM water, in PySCF, 5 runs (2 to 13 atoms): 7 to 245 s each on 4 vCPUs (AMD EPYC).", "search by a learned potential (OrbMol-v2) plus a model of solvation, 3 runs (2 to 7 atoms): 11 to 118 s each on 4 vCPUs (AMD EPYC).", "def2-TZVPD single points in PySCF, in four functionals in SMD water, and in ωB97M-V also in C-PCM and a vacuum, 12 runs (2 to 24 atoms): 11 to 891 s each on 4 vCPUs (AMD EPYC, Intel Xeon).", "ωB97M-V/def2-QZVPPD single point in SMD water, in PySCF, 7 runs (24 atoms): 157 to 219 s each on 16 vCPUs (AMD EPYC, Intel Xeon).", "ωB97M-V/def2-QZVPPD single point in SMD water, in PySCF, 2 runs (11 to 13 atoms): 72 to 96 s each on 4 vCPUs (AMD EPYC)."]}